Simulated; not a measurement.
{"formula": "Rb2AgCdF6", "space_group": "I4/mmm", "property": "magnetic ground state among collinear orders", "method": {"name": "r²SCAN", "program": "dft", "known_error": "On insulators without a U in our tests, it told rightly whether a magnet has a net moment or is an antiferromagnet in 124 of 135, missed measured ordered moments by 0.4 μB on average, and gave an order to 9 of 22 that really have none. Its competing phases and elements may have used any of our builds. Put on one zero, their energies agreed within 0.13 meV per atom in nine of ten, but about one magnetic run in fifty ended in another state."}, "notes": ["The moments are spins alone, and a site's is that within a sphere whose radius is about 0.4 of its atom's shortest bond.", "A label such as F2 counts that element's sites, in the structure's order."], "caution": "Some of these results are doubtful; see the notes after them.", "values": {"magnetic_order": "antiferromagnetic", "kind_of_order_is_decided_in_this_method": true, "net_moment_μB_per_formula_unit": 0.0, "site_moments_μB": {"Ag": [0.55, -0.55], "F2": [0.09, -0.09]}, "list_of_orders": [{"order": "the ground state's order (spins opposed in all of the Ag–Ag pairs at 6.12 Å and half at 6.30 Å)", "energy_meV_per_magnetic_atom": -6.6}, {"order": "spins opposed in half of the Ag–Ag pairs at 6.12 Å and half at 6.30 Å", "energy_meV_per_magnetic_atom": -5.3}, {"order": "parallel spins", "energy_meV_per_magnetic_atom": 0}, {"order": "spins opposed in none of the Ag–Ag pairs at 6.12 Å and all at 6.30 Å", "energy_meV_per_magnetic_atom": 6.2}]}, "structure": {"cell": {"a": 6.117, "c": 9.185}, "sites": [["Rb", "4d", 0, 0.5, 0.25], ["Ag", "2a", 0, 0, 0], ["Cd", "2b", 0, 0, 0.5], ["F", "4e", 0, 0, 0.2659], ["F", "8h", 0.2432, 0.2432, 0]], "relaxed_in": "r²SCAN", "starting_structure": "a calculated one from the Alexandria database"}, "ground_state": {"method": "r²SCAN", "program": "dft", "energy_above_hull_meV_per_atom": 26}, "notes_on_the_results": {"notes": ["By their coarse meshes of k-points, the list's energies can be several meV off.", "Spins are opposed in all of the Ag–Ag pairs at 6.12 Å and in half at 6.31 Å. The spins form alternating (110) layers, 4.3 Å apart. With its spins parallel, the net moment is 1.00 μB per formula unit, which counts the spin outside the spheres too.", "This is the lowest state found from five collinear starts. The list's distances and energies, per Ag, are from rougher runs with fewer k-points, on the structure relaxed from parallel spins. With the two compared states relaxed and with the full k-points, this state lies 7.0 meV per Ag below parallel spins. The list leaves out the state without moments, which lies at +198.", "Without a U, the gap in r²SCAN of a compound with moments on an open d shell can be several times too narrow."]}}